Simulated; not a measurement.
{"formula": "PdPtS4", "space_group": "C2/m", "property": "effective masses", "method": {"name": "r²SCAN+rVV10 without spin–orbit coupling or phonons, as the bare bands' conductivity masses, averaged over each edge's carriers at 300 K", "program": "The DFT code and BoltzTraP2 26.3.1"}, "notes": ["The layers lie in the bc plane.", "A carrier's mass is the harmonic mean over directions.", "The distance to the next band is the least at one k-point, among the states within 0.1 eV of the edge.", "Coordinates of k are in the reciprocal axes of the conventional cell."], "caution": "Some of these results are doubtful; see the notes after them.", "values": {"electron_mass_mₑ": 0.55, "electron_masses_by_direction_mₑ": {"normal to the ab plane": 0.33, "along b": 0.84, "along a": 0.85}, "electron_mass_within_layers_mₑ": 0.48, "electron_density_of_states_mass_mₑ": 1.1, "effective_density_of_conduction_states_at_300_K_per_cm3": 2.9e+19, "conduction_bottom_at": "near k = (0, 0.5, 0)", "distance_to_the_next_conduction_band_eV": 0.56, "hole_mass_mₑ": 1.5, "hole_masses_by_direction_mₑ": {"at 18° from c": 1.3, "along b": 1.5, "at 18° from the normal to the bc plane": 2.0}, "hole_mass_within_layers_mₑ": 1.4, "hole_density_of_states_mass_mₑ": 5.7, "effective_density_of_valence_states_at_300_K_per_cm3": 3.4e+20, "valence_top_at": "near k = (0.05, 0.03, −0.2)", "distance_to_the_next_valence_band_eV": 0.43}, "structure": {"cell": {"a": 11.218, "b": 3.518, "c": 6.09, "beta": 100.44}, "sites": [["Pd", "2a", 0, 0, 0], ["Pt", "2d", 0, 0.5, 0.5], ["S", "4i", 0.1134, 0, 0.372], ["S", "4i", 0.3864, 0, 0.1294]], "relaxed_in": "r²SCAN+rVV10", "starting_structure": "a calculated one from the Alexandria database"}, "ground_state": {"method": "r²SCAN+rVV10", "program": "dft", "energy_above_hull_meV_per_atom": 58, "magnetic_order": "none"}, "notes_on_the_results": {"notes": ["The gap of these bands, 0.67 eV, is well under HSE06's with spin–orbit coupling, 1.13, so their edges may be other states than the real ones, or have other shapes.", "The remaining notes are on the crystal's structure and ground state.", "At its size, the gap in r²SCAN+rVV10 is typically 20 to 40% too narrow, by our tests, and can be under half the real one."], "on_the_method": {"known_error": "These bands' gap is far from HSE06's, which our tests don't cover, and a light band's mass can then be off by a factor of two or more."}}, "run_times": {"this_property": ["r²SCAN+rVV10 single point with band energies, 2 runs (6 atoms, 200 k-points): 9 s (bands at 2 k-points) and 18 s (bands at 121 k-points) on 4 vCPUs (AMD EPYC).", "r²SCAN+rVV10 single point with band energies, 4 runs (6 atoms, 200 k-points): from 10 s (bands at 320 k-points) to 14 s (bands at 297 k-points) on 16 vCPUs (AMD EPYC), summing to 46 s.", "BoltzTraP2, band interpolation and Boltzmann transport (6 atoms, 4 bands, 651 irreducible k-points): 12 s on 4 vCPUs (AMD EPYC).", "Together these used 15 vCPU-minutes."]}}